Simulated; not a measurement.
{"material": "amorphous Ta₀.₉Sc₀.₁O₂.₄ on Ga₂AsP", "family": "amorphous insulators on silicon, germanium and other cubic channels", "design": {"channel": "Ga2AsP", "host": "Ta", "guest": "Sc", "share": 0.1, "nitrogen": 0}, "what": "one cell of amorphous Ta₀.₉Sc₀.₁O₂.₄", "formula": "Sc3Ta27O72", "method": "Quenched from the melt with the learned potential PET-MAD, which also gave the vibrations, and relaxed with its cell in r²SCAN (our DFT code). The gap with vibrations is from one snapshot, so its difference from the gap at rest is noisy. A gap is at Γ. It passes over one filled level for every 20 anions, and up to as many empty ones that are spread over fewer than ten atoms. The optical permittivity is from r²SCAN in VASP.", "check_against_measurements": {"summary": "This method failed its check, against internal photoemission from one group on 12 channels and photoemission from seven groups on silicon. Between channels, a change in the insulator's conduction edge over the channel's valence edge was 0.68 eV off (root mean square), where 0.5 was allowed and predicting no change gives 0.70. A change of insulator was 0.69 eV off for electrons, against 0.64, and 0.87 for holes, against 0.92. Without silica, both were about twice as far off as predicting no change. Against internal photoemission, the conduction edges of insulators other than silica lay 0.5 eV too low on silicon, on average, and 0.5 eV too high on germanium. Barriers for holes were 0.7 eV too high on average, and Al₂O₃'s and HfO₂'s on silicon 0.9 to 2.3 eV too high. Nine of the alloy channels weren't compared, SiGe among them. The channel's gap, which the barrier for electrons subtracts, is unchecked, as are the density, the permittivity and the bonds.", "properties": {}}, "caveats": ["By our own rule, a cell is partly crystallised if its cations' strongest Bragg peak is over half a perfect crystal's. Glassy ones have 0.15 to 0.4 of it, and some lie between.", "The hybrid's gaps of these glasses can miss those of real films by about 2 eV either way. Silica's is 9.9 eV against a measured 8.9 (Afanas'ev and Stesmans, 2000)."], "quench_ps": 13.8, "partly_crystallised": false, "density_g_cm3": 6.777, "optical_permittivity_zz": 3.975, "gap_ev": {"r2scan": 4.038, "hse06": 5.096, "dielectric_dependent_pbe0": 5.878, "dielectric_dependent_pbe0_with_vibrations": 5.489}, "cations": {"Sc": {"anions_around": 6.333, "median_bond_angstrom": 2.177}, "Ta": {"anions_around": 5.519, "median_bond_angstrom": 1.942}}, "largest_force_left_ev_angstrom": 0.027, "structure_from_learned_potential": {"lattice_angstrom": [[11.644, 0.0, 0.0], [0.0, 11.644, 0.0], [0.0, 0.0, 11.644]], "sites_fractional": [["O", 0.7086, 0.5987, 0.0053], ["Ta", 0.9505, 0.4518, 0.5936], ["Ta", 0.7498, 0.053, 0.3081], ["Ta", 0.0986, 0.855, 0.3963], ["O", 0.6085, 0.0646, 0.3868], ["O", 0.2629, 0.72, 0.6718], ["O", 0.3155, 0.1917, 0.8491], ["Ta", 0.656, 0.415, 0.5664], ["Ta", 0.9777, 0.1714, 0.7129], ["O", 0.4676, 0.3869, 0.8736], ["O", 0.0356, 0.4585, 0.2375], ["O", 0.5466, 0.6319, 0.8309], ["Ta", 0.327, 0.2073, 0.5258], ["Ta", 0.9303, 0.8195, 0.0333], ["O", 0.5757, 0.1882, 0.77], ["O", 0.4135, 0.1406, 0.6402], ["O", 0.6223, 0.7763, 0.6368], ["O", 0.2151, 0.7325, 0.4168], ["Ta", 0.5911, 0.794, 0.8019], ["O", 0.9271, 0.7601, 0.641], ["Ta", 0.0098, 0.3188, 0.9936], ["Sc", 0.579, 0.7254, 0.4671], ["O", 0.5333, 0.3707, 0.6536], ["O", 0.6505, 0.4073, 0.0702], ["O", 0.2038, 0.0708, 0.038], ["O", 0.7054, 0.4536, 0.8305], ["O", 0.0515, 0.2026, 0.888], ["O", 0.113, 0.8616, 0.5603], ["O", 0.4031, 0.3166, 0.4354], ["Ta", 0.782, 0.6907, 0.6377], ["O", 0.7387, 0.0957, 0.1548], ["O", 0.0707, 0.894, 0.0365], ["Ta", 0.5837, 0.4997, 0.916], ["O", 0.7962, 0.9036, 0.3032], ["O", 0.6664, 0.5755, 0.5616], ["O", 0.2966, 0.8054, 0.0298], ["O", 0.2563, 0.9454, 0.8486], ["Ta", 0.3234, 0.6309, 0.3615], ["O", 0.3116, 0.3267, 0.6509], ["O", 0.9539, 0.1368, 0.5623], ["O", 0.7997, 0.3581, 0.6019], ["O", 0.953, 0.447, 0.926], ["Ta", 0.9036, 0.4445, 0.3209], ["O", 0.7523, 0.7183, 0.7958], ["O", 0.971, 0.767, 0.3862], ["O", 0.3504, 0.325, 0.2172], ["Ta", 0.0355, 0.1744, 0.4161], ["O", 0.1089, 0.7736, 0.8062], ["O", 0.444, 0.6206, 0.4613], ["Sc", 0.6462, 0.5724, 0.1639], ["O", 0.5868, 0.244, 0.2148], ["O", 0.4348, 0.8287, 0.7859], ["Ta", 0.2818, 0.7777, 0.8203], ["O", 0.3534, 0.9741, 0.2065], ["O", 0.5212, 0.4948, 0.2643], ["O", 0.6636, 0.9486, 0.8015], ["O", 0.0695, 0.0168, 0.3822], ["O", 0.8752, 0.1384, 0.3556], ["O", 0.1552, 0.8599, 0.2401], ["Ta", 0.8122, 0.733, 0.3197], ["O", 0.1011, 0.0698, 0.7379], ["O", 0.8977, 0.2643, 0.0877], ["O", 0.8598, 0.5514, 0.6944], ["O", 0.7226, 0.2174, 0.9621], ["O", 0.6227, 0.3604, 0.4224], ["Ta", 0.1983, 0.0903, 0.8744], ["Ta", 0.2278, 0.9252, 0.1133], ["Ta", 0.642, 0.9389, 0.0581], ["O", 0.3662, 0.6974, 0.2216], ["O", 0.7972, 0.345, 0.2556], ["O", 0.3053, 0.6386, 0.9018], ["Ta", 0.4968, 0.3458, 0.3025], ["O", 0.1253, 0.254, 0.298], ["O", 0.3705, 0.0858, 0.4138], ["Ta", 0.3416, 0.6359, 0.0647], ["O", 0.8983, 0.7586, 0.1739], ["Ta", 0.428, 0.2796, 0.7511], ["O", 0.9366, 0.6965, 0.9404], ["O", 0.5782, 0.9391, 0.2048], ["Ta", 0.7246, 0.2716, 0.1153], ["O", 0.6516, 0.7124, 0.2884], ["O", 0.2471, 0.491, 0.344], ["Ta", 0.6824, 0.1073, 0.8444], ["O", 0.5841, 0.8156, 0.9779], ["O", 0.2455, 0.5255, 0.1175], ["O", 0.8127, 0.5728, 0.256], ["O", 0.5806, 0.0569, 0.9768], ["O", 0.8347, 0.1299, 0.7764], ["O", 0.0119, 0.3299, 0.6883], ["Ta", 0.1997, 0.3826, 0.2207], ["O", 0.8876, 0.5374, 0.4612], ["O", 0.763, 0.7513, 0.4768], ["O", 0.4725, 0.855, 0.4144], ["Ta", 0.0927, 0.7296, 0.654], ["Ta", 0.4667, 0.9852, 0.3305], ["Sc", 0.8319, 0.5691, 0.8842], ["O", 0.4887, 0.5773, 0.055], ["O", 0.9755, 0.3452, 0.4471], ["O", 0.8013, 0.9196, 0.0141], ["O", 0.0694, 0.5683, 0.6138], ["O", 0.1482, 0.3349, 0.0706], ["O", 0.1659, 0.1868, 0.5167]]}, "structure_after_r2scan": {"lattice_angstrom": [[11.393, 0.102, -0.232], [0.102, 11.478, -0.154], [-0.232, -0.154, 11.574]], "sites_fractional": [["O", 0.7183, 0.5727, 0.004], ["Ta", 0.9592, 0.4465, 0.5903], ["Ta", 0.721, 0.0821, 0.3068], ["Ta", 0.0987, 0.8536, 0.3759], ["O", 0.5725, 0.1002, 0.3875], ["O", 0.264, 0.7088, 0.6902], ["O", 0.3273, 0.1823, 0.8624], ["Ta", 0.6641, 0.4097, 0.5978], ["Ta", 0.9859, 0.1679, 0.7], ["O", 0.462, 0.3865, 0.8744], ["O", 0.0445, 0.461, 0.2394], ["O", 0.5361, 0.634, 0.8361], ["Ta", 0.3218, 0.1974, 0.5299], ["Ta", 0.9113, 0.8436, 0.0238], ["O", 0.5912, 0.1896, 0.7806], ["O", 0.4156, 0.1266, 0.6428], ["O", 0.6078, 0.7683, 0.6323], ["O", 0.1895, 0.7009, 0.3864], ["Ta", 0.5796, 0.795, 0.7971], ["O", 0.927, 0.7622, 0.636], ["Ta", 0.0118, 0.3188, 0.0017], ["Sc", 0.5651, 0.7139, 0.4604], ["O", 0.5254, 0.36, 0.6539], ["O", 0.6407, 0.3804, 0.0501], ["O", 0.185, 0.0933, 0.0518], ["O", 0.6919, 0.4574, 0.7982], ["O", 0.0473, 0.2021, 0.8887], ["O", 0.1201, 0.8503, 0.541], ["O", 0.4123, 0.2931, 0.4434], ["Ta", 0.7805, 0.6898, 0.634], ["O", 0.7673, 0.0848, 0.1478], ["O", 0.058, 0.8978, 0.0624], ["Ta", 0.5844, 0.4961, 0.9105], ["O", 0.7751, 0.9359, 0.3487], ["O", 0.6647, 0.5679, 0.562], ["O", 0.3035, 0.7949, 0.0362], ["O", 0.2411, 0.9414, 0.9054], ["Ta", 0.3101, 0.6048, 0.3408], ["O", 0.3041, 0.3144, 0.6579], ["O", 0.9477, 0.1282, 0.5503], ["O", 0.8164, 0.3478, 0.6135], ["O", 0.9494, 0.4435, 0.9292], ["Ta", 0.9086, 0.4686, 0.3156], ["O", 0.7489, 0.7182, 0.7926], ["O", 0.9623, 0.7824, 0.3327], ["O", 0.3637, 0.2956, 0.2261], ["Ta", 0.0228, 0.1741, 0.4056], ["O", 0.1032, 0.7842, 0.8059], ["O", 0.4256, 0.6147, 0.4539], ["Sc", 0.6652, 0.5425, 0.1707], ["O", 0.6232, 0.2272, 0.2248], ["O", 0.4188, 0.8352, 0.8054], ["Ta", 0.2723, 0.7689, 0.8462], ["O", 0.3659, 0.9929, 0.1808], ["O", 0.5292, 0.4689, 0.2712], ["O", 0.6466, 0.9485, 0.7812], ["O", 0.0487, 0.015, 0.3671], ["O", 0.8508, 0.1721, 0.3507], ["O", 0.1894, 0.8779, 0.2447], ["Ta", 0.7866, 0.7662, 0.3139], ["O", 0.1162, 0.068, 0.7361], ["O", 0.9168, 0.276, 0.1194], ["O", 0.867, 0.5527, 0.6943], ["O", 0.7728, 0.2124, 0.9552], ["O", 0.6343, 0.3492, 0.4469], ["Ta", 0.1965, 0.0993, 0.8862], ["Ta", 0.2307, 0.9373, 0.0998], ["Ta", 0.6634, 0.9454, 0.0652], ["O", 0.3784, 0.7039, 0.2289], ["O", 0.7776, 0.3984, 0.234], ["O", 0.2888, 0.6219, 0.9187], ["Ta", 0.5171, 0.3215, 0.3201], ["O", 0.1213, 0.2384, 0.288], ["O", 0.3372, 0.0638, 0.4153], ["Ta", 0.352, 0.6298, 0.0799], ["O", 0.8014, 0.8327, 0.1441], ["Ta", 0.4319, 0.2682, 0.7556], ["O", 0.929, 0.7022, 0.9561], ["O", 0.5902, 0.9648, 0.2088], ["Ta", 0.744, 0.2639, 0.1063], ["O", 0.6372, 0.7006, 0.2805], ["O", 0.2467, 0.4533, 0.3668], ["Ta", 0.7028, 0.0934, 0.8429], ["O", 0.606, 0.8243, 0.9719], ["O", 0.2697, 0.524, 0.1662], ["O", 0.8366, 0.6101, 0.2489], ["O", 0.6024, 0.0662, 0.9797], ["O", 0.8461, 0.1167, 0.76], ["O", 0.0314, 0.3262, 0.6853], ["Ta", 0.2113, 0.3606, 0.2305], ["O", 0.8876, 0.5448, 0.4652], ["O", 0.7547, 0.7499, 0.4712], ["O", 0.4822, 0.859, 0.4065], ["Ta", 0.0987, 0.7298, 0.6484], ["Ta", 0.4541, 0.9917, 0.329], ["Sc", 0.8346, 0.5709, 0.8779], ["O", 0.5016, 0.5731, 0.0606], ["O", 0.978, 0.3529, 0.4395], ["O", 0.8109, 0.9553, 0.9532], ["O", 0.0771, 0.5668, 0.6151], ["O", 0.159, 0.3485, 0.0655], ["O", 0.1546, 0.1884, 0.5131]]}, "run_times": ["r²SCAN and HSE06 on the channel's crystal in our DFT code (8 atoms): 49 s on 16 vCPUs (AMD EPYC).", "melt, quench and vibrations of the glass with PET-MAD, 6 runs (102 atoms): 1,667 to 2,326 s each on 4 vCPUs (AMD EPYC).", "r²SCAN relaxation of the glass in our DFT code, 6 runs (102 atoms): 134 to 610 s each on 16 vCPUs (AMD EPYC, Intel Xeon).", "levels of the glass in our DFT code, once with HSE06 and twice with dielectric-dependent PBE0, 6 runs (102 atoms): 219 to 523 s each on 16 vCPUs (AMD EPYC, Intel Xeon).", "melt and quench of the insulator on the channel with PET-MAD, 10 runs (222 atoms): 832 to 2,370 s each on 16 vCPUs (AMD EPYC).", "r²SCAN relaxation of the stack in our DFT code, 10 runs (222 atoms): 191 to 592 s each on 16 vCPUs (AMD EPYC, Intel Xeon)."]}